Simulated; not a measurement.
{"formula": "CdSe", "space_group": "P6_3mc", "property": "a dopant's or impurity's charge states, levels and formation energy", "of": {"defect": "interstitial F"}, "series": ["Guests between the atoms in CdSe (P6_3mc)", "F between the atoms in different crystals"], "results": {"r²SCAN+rVV10": {"method": {"name": "r²SCAN+rVV10 supercell at one k-point, searched from several starting structures in PBEsol, corrected for its size, and set against HSE06's band edges, with the energies of the states that are stable or nearly so from a larger supercell of 96 atoms at four k-points", "program": "VASP 6.6.1 for the supercells and the alignment of the band edges, and our DFT code for the host's permittivities, gap in HSE06 and competing phases, with our own scripts for the search, the relaxations and the size correction", "known_error": "As it's run here, against 10 measured levels of interstitials (all in Si or Ge), this method was 0.08 eV off on average, or 7% of the gap (18% at worst), where guessing mid-gap is 27% off. Any that it didn't find in the gap (2) count as at its edge. That passed our mark. The tests of the method as it's run here weren't blind: the calculation, and our rules for which values count, were refined after results on those cases had been seen, though nothing was fitted to them. Formation energies were checked only for 8 interstitial 3d metals in Si, and were 0.43 eV (16%) from measured ones on average, and mostly too low.", "formation_energies": "They are VASP's, all raised by 0.01 eV, which is our DFT code's difference from it on single points at a charge of −1, each with its own elements. That is because VASP's PAW files here are lighter."}, "values": {"host_band_gap_in_HSE06_eV": 1.58, "stable_charges": [1, -1], "transition_levels": [{"charges": "+1/-1", "above_valence_band_eV": 0.24, "below_conduction_band_eV": 1.34}], "formation_energy_with_fermi_level_at_valence_band_top_eV": {"+1": 1.17, "-1": 1.65}, "formation_energy_with_fermi_level_in_mid_gap_eV": 0.86, "growth_for_these_energies": {"favours_the_defect": "most", "chemical_potentials_from_elements_at_0_K_eV": {"F": -3.08}, "in_equilibrium_with": ["elemental Se", "solid CdF₂ from the Materials Project"]}}, "bader_charges": {"method": "Bader's partition of r²SCAN+rVV10's density in our DFT code, on VASP's structures and spins, in units of e. They are usually much smaller than formal charges.", "by_the_cell's_charge": {"+1": {"guest": -0.77, "nearest_neighbours": [{"element": "Cd", "count": 3, "mean_charge": 0.94, "in_the_perfect_crystal": 0.82}, {"element": "Se", "count": 1, "mean_charge": -0.32, "in_the_perfect_crystal": -0.82}]}, "−1": {"guest": -0.82, "nearest_neighbours": [{"element": "Cd", "count": 3, "mean_charge": 0.93, "in_the_perfect_crystal": 0.82}]}}}, "second_code": {"method": "Our DFT code repeated the stable states in r²SCAN+rVV10 as single points on VASP's structures and spins, with its own PAW files and its own energies of the elements. It then searched each for a lower electronic state, with the spin free and the atoms held. The structures, the band edges, any change in a larger supercell and any hydrogen-like estimate are taken from the first calculation, so those aren't checked.", "levels_above_valence_band": {"(+1/−1)": {"VASP_eV": 0.24, "dft_eV": 0.25, "difference_as_percent_of_the_gap": 0.4}}, "formation_energy_from_the_elements_in_mid_gap": {"VASP_eV": -2.23, "dft_eV": -2.21, "difference_as_percent": 0.4}, "search_by_charge": {"+1": "It found no state more than 0.05 eV lower.", "−1": "It found no state more than 0.05 eV lower."}}}, "HSE06": {"method": {"name": "HSE06 supercell at one k-point, with the atoms relaxed from where r²SCAN+rVV10 left them after a search in PBEsol, and corrected for its size, with r²SCAN+rVV10's changes of energy in a larger supercell of 96 atoms at four k-points", "program": "Our DFT code, after the semilocal runs in VASP 6.6.1, with our own scripts for the search, the relaxations and the size correction", "known_error": "As it's run here, against 9 measured levels of interstitials (all in Si or Ge), this method was 0.13 eV off on average, or 12% of the gap (28% at worst), where guessing mid-gap is 26% off. Any that it didn't find in the gap (2) count as at its edge. That missed our pass mark, since it lacked over a fifth of the levels. It gave no value for 1 more. The tests of the method as it's run here weren't blind: the calculation, and our rules for which values count, were refined after results on those cases had been seen, though nothing was fitted to them."}, "values": {"host_band_gap_eV": 1.58, "stable_charges": [1, -1], "transition_levels": [{"charges": "+1/-1", "above_valence_band_eV": 0.38, "below_conduction_band_eV": 1.2}]}}, "DD-RSH-CAM": {"method": {"name": "DD-RSH-CAM supercell at one k-point, with the atoms relaxed from where r²SCAN+rVV10 left them after a search in PBEsol, and corrected for its size, with r²SCAN+rVV10's changes of energy in a larger supercell of 96 atoms at four k-points", "program": "Our DFT code, after the semilocal runs in VASP 6.6.1, with our own scripts for the search, the relaxations and the size correction", "known_error": "As it's run here, against 9 measured levels of interstitials (all in Si or Ge), this method was 0.23 eV off on average, or 20% of the gap (54% at worst), and mostly too high, where guessing mid-gap is 26% off. Any that it didn't find in the gap (2) count as at its edge. That missed our pass mark, since it lacked over a fifth of the levels. It gave no value for 1 more. The tests of the method as it's run here weren't blind: the calculation, and our rules for which values count, were refined after results on those cases had been seen, though nothing was fitted to them."}, "values": {"host_band_gap_eV": 2.1, "stable_charges": [1, -1], "transition_levels": [{"charges": "+1/-1", "above_valence_band_eV": 0.61, "below_conduction_band_eV": 1.49}]}}}, "agreement": "The functionals r²SCAN+rVV10, HSE06 and DD-RSH-CAM agree that this defect can turn positive (a donor level) or negative (an acceptor level), and that it is stable at a charge of +1 and −1. A level counts here however deep it is, and needn't dope the crystal. The one level that can be compared is (+1/−1): r²SCAN+rVV10, HSE06 and DD-RSH-CAM put it 15%, 24% and 29% of the way up their gaps, and differ by 14% of the gap. These results aren't independent: the hybrids start from r²SCAN+rVV10's structures and spins, or from each other's, and try no other charge, and r²SCAN+rVV10 takes HSE06's band edges.", "formation_energy_from_the_elements_in_mid_gap": {"about": "The guest comes from its element at 0 K, and any atom that it replaces returns to its own, so no compound limits their chemical potentials. The Fermi level is in the middle of HSE06's gap, and each method has its own lowest charge there. The elements have r²SCAN's structures and magnetic orders in each method, but for weak moments and moves worth under 0.05 eV, and any change that r²SCAN found in a larger supercell is added in each. Unless it's noted otherwise, the r²SCAN and rev-vdW-DF2 values are VASP's, shifted by our DFT code's difference from it on single points in r²SCAN. The HSE06 value comes from the same code and supercells as its levels, with no dispersion forces. The rev-vdW-DF2 value comes from single points in VASP on r²SCAN's structures and spins, at each charge within 0.5 eV of the lowest in r²SCAN. HSE06's and rev-vdW-DF2's formation energies haven't been checked against measurements.", "r²SCAN+rVV10": {"program": "VASP, shifted towards our DFT code", "charge": -1, "energy_eV": -2.21}, "HSE06": {"program": "our DFT code", "charge": -1, "energy_eV": -1.67, "by_charge_with_fermi_level_at_valence_band_top_eV": {"+1": -1.64, "−1": -0.88}}, "rev-vdW-DF2": {"program": "VASP, shifted towards our DFT code", "charge": -1, "energy_eV": -1.97}, "agreement": {"on_the_sign": "they agree", "spread_eV": 0.54, "spread_as_percent_of_the_mean_size": 28}}, "explaining_quantities": {"about": "These are for the first supercell, and the charges that came out stable, except those whose energy is only an estimate. Each functional relaxes from the last one's structure, and stops once it's predicted to gain under 8 meV more (16 in r²SCAN, after its first step), so distances may be a few hundredths of an Å off its own minimum, or still the last one's. One k-point can split bonds that should be equal, by as much as 6% for a soft centre in a narrow gap, and so a splitting of that size doesn't show a real distortion. A guest's move off its site may be false too. Orbitals are Kohn–Sham ones at the supercell's one k-point, which misses the band edges, and count from that functional's own valence-band top with no correction for the cell's charge, so they aren't transition levels. The nearest atoms needn't all be bonded.", "host_band_edges_on_r²SCAN+rVV10's_structure_with_the_mean_potentials_aligned": {"r²SCAN+rVV10": {"valence_band_top_eV": 0.0, "conduction_band_bottom_eV": 1.08}, "HSE06": {"valence_band_top_eV": -0.29, "conduction_band_bottom_eV": 1.3}}, "host_static_permittivity_in_r²SCAN_principal_values": [9.4, 9.4, 9.9], "r²SCAN+rVV10": {"moments_and_shares": "within VASP's atomic spheres", "by_charge": {"+1": {"nearest_atoms_Å": {"Cd": [2.23, 2.46, 2.7], "Se": [2.5]}, "largest_move_of_a_host_atom_Å": 1.58, "the_cell's_moment_μB": 0, "highest_filled_orbital": {"eV": -0.23, "percent_on_the_guest": 0}, "lowest_empty_orbital": {"eV": 1.74, "percent_on_the_guest": 5}}, "-1": {"no_atom_moved_in_this_functional": true, "nearest_atoms_Å": {"Cd": [2.33, 2.34, 2.36], "Se": [3.15]}, "largest_move_of_a_host_atom_Å": 0.3, "the_cell's_moment_μB": 0, "highest_filled_orbital": {"eV": -0.13, "percent_on_the_guest": 0}, "lowest_empty_orbital": {"eV": 2.22, "percent_on_the_guest": 0}}}}, "HSE06": {"moments_and_shares": "Hirshfeld's and Voronoi's, in our DFT code", "by_charge": {"+1": {"nearest_atoms_Å": {"Cd": [2.22, 2.46, 2.7], "Se": [2.51]}, "largest_move_of_a_host_atom_Å": 1.6, "the_cell's_moment_μB": 0, "highest_filled_orbital": {"eV": -0.25, "percent_on_the_guest": 0}, "lowest_empty_orbital": {"eV": 2.43, "percent_on_the_guest": 5}}, "-1": {"no_atom_moved_in_this_functional": true, "nearest_atoms_Å": {"Cd": [2.33, 2.34, 2.36], "Se": [3.15]}, "largest_move_of_a_host_atom_Å": 0.3, "the_cell's_moment_μB": 0, "highest_filled_orbital": {"eV": -0.14, "percent_on_the_guest": 0}, "lowest_empty_orbital": {"eV": 2.74, "percent_on_the_guest": 0}}}}, "DD-RSH-CAM": {"moments_and_shares": "Hirshfeld's and Voronoi's, in our DFT code", "by_charge": {"+1": {"nearest_atoms_Å": {"Cd": [2.21, 2.44, 2.69], "Se": [2.5]}, "largest_move_of_a_host_atom_Å": 1.61, "the_cell's_moment_μB": 0, "highest_filled_orbital": {"eV": -0.26, "percent_on_the_guest": 0}, "lowest_empty_orbital": {"eV": 2.94, "percent_on_the_guest": 5}}, "-1": {"nearest_atoms_Å": {"Cd": [2.32, 2.33, 2.35], "Se": [3.16]}, "largest_move_of_a_host_atom_Å": 0.31, "the_cell's_moment_μB": 0, "highest_filled_orbital": {"eV": -0.15, "percent_on_the_guest": 0}, "lowest_empty_orbital": {"eV": 3.27, "percent_on_the_guest": 0}}}}}, "structure": {"host": {"relaxed_in": "r²SCAN+rVV10", "relaxed_by": "our DFT code", "cell": {"a": 4.316, "c": 7.043}, "sites": [["Cd", "2b", "1/3", "2/3", 0], ["Se", "2b", "1/3", "2/3", 0.3757]], "starting_structure": "a measured one from the Crystallography Open Database"}, "defect_in_r²SCAN+rVV10": {"supercell_vectors_Å": [[8.633, 0.0, -7.043], [-4.316, 7.476, -7.043], [4.316, 7.476, 7.043]], "the_16_nearest_atoms_from_the_guest_by_charge_Å": {"+1": [["Cd", 1.4, -1.37, 1.06], ["Cd", -1.04, -0.23, -2.22], ["Se", -2.49, 0.0, 0.19], ["Cd", -1.05, 2.24, 1.09], ["Se", 3.55, -0.14, 0.27], ["Se", 1.19, 3.4, 0.28], ["Se", 1.16, -1.47, -3.1], ["Se", -1.0, 2.23, -3.15], ["Cd", -3.05, -2.12, 1.57], ["Cd", 3.33, -0.18, -2.35], ["Se", 1.22, -3.89, 0.33], ["Se", 1.16, -1.44, 3.68], ["Cd", 3.43, 2.33, 1.17], ["Cd", 1.2, 3.47, -2.36], ["Se", -0.99, 2.19, 3.73], ["Cd", 1.19, -4.01, -2.31]], "-1": [["Cd", -1.89, 1.11, -0.8], ["Cd", 0.03, -2.2, -0.8], ["Cd", 1.94, 1.11, -0.78], ["Se", 2.21, 1.26, 1.86], ["Se", -2.27, 1.26, 1.84], ["Se", -2.23, -1.3, -1.86], ["Se", -0.03, -2.6, 1.84], ["Se", 0.03, 2.61, -1.86], ["Se", 2.28, -1.29, -1.85], ["Cd", -0.04, 2.39, 2.64], ["Cd", 2.08, -1.25, 2.64], ["Cd", -2.14, -1.24, 2.64], ["Cd", -4.33, -2.53, -0.91], ["Se", -4.17, 2.42, -1.68], ["Se", 0.03, -4.83, -1.67], ["Cd", -0.04, 2.49, -4.47]]}}}, "notes": {"on all the methods": ["Charges from +1 to −1 were calculated, in a supercell of 48 atoms whose images lie 11.1 Å apart. There, at one mean-value k-point, away from Γ, VASP relaxed 43 defect structures with PBEsol, and then, with r²SCAN+rVV10, the best at each charge that the defect held. A relaxation stops, often at its first step in the second functional, once it is predicted to gain under 4 meV more in the first or 8 meV in the second (16 after its first step), and that gain is counted. One that runs out of steps may have up to 50 meV left. The size correction (after Kumagai and Oba) uses a static permittivity of 9.4 to 10.0 by axis. Of the structures in PBEsol, 24 began from random places, at charges of +1 and −1, and two of these came to no usable end. Where PBEsol left other forms near the best there, the lowest few were relaxed in r²SCAN+rVV10 too. Last, five in PBEsol began from the best structure of a nearby charge, which led to a lower state at a charge of +1. That stage, with its finds carried to nearby charges, lowered the first supercell's own state by 0.31 eV at +1.", "Only its likeliest places and some random ones were calculated, so a lower one may have been missed.", "A guest that takes a host atom's site, and leaves that atom between the others, can count as this defect too, but the search often misses such forms. The values aren't compared with those of the two as separate defects, which may cost less.", "Only the nearest neighbours are listed, so longer bonds may be left out.", "Every value leaves out spin–orbit coupling, which in r²SCAN+rVV10 narrows the host's gap by 0.12 eV (11%).", "The host was relaxed with its symmetry kept. On a coarser k-mesh that both codes took, VASP's gap with the supercell's PAW files differs from our DFT code's in HSE06 by −0.005 eV (−0.3%), and in DD-RSH-CAM by +0.011 eV (+0.5%).", "DD-RSH-CAM's share of exact exchange comes from the electronic permittivity in r²SCAN, and wasn't made self-consistent. Fitted to the screening in the random-phase approximation on r²SCAN's bands, its inverse range is 1.19 Å⁻¹.", "The search can still miss a lower structure. In 91 settled defects of a random sample, twelve further random starting structures at each charge that they held lowered the least energy at some Fermi level by over 0.1 eV in 11, in r²SCAN's first supercell. The median of those falls was 0.4 eV (17% of the gap), and the largest 1.9 eV. Counting unstable charges too, 27 of 424 states fell by over 0.1 eV. This record's values include no such further random structures.", "At a charge of +1, the search's last stage replaced its earlier state, for a gain of under 0.5 eV. That earlier state could still be the lower in a larger supercell or a hybrid.", "To scale any error here, 0.1 eV is 6.3% of this crystal's gap in HSE06. The tests and other runs of ours that the methods' notes cite mostly used earlier builds of the programs."], "on r²SCAN+rVV10": ["Aligned by the mean electrostatic potential, HSE06's valence-band top lies 0.29 eV below r²SCAN+rVV10's, and its conduction-band bottom 0.22 eV above r²SCAN+rVV10's, whose gap is 1.08 eV with the supercell's settings. Unless it is said below, a deep level stays put while those edges move, so its depth changes by that edge's shift.", "With r²SCAN+rVV10, VASP also relaxed the states that are stable or nearly so in a larger supercell, of 96 atoms whose images lie 14.1 Å apart, and corrected them likewise. That changed their energies by +0.01 eV at +1, −0.01 eV at 0 and +0.01 eV at −1. In that cell they and the perfect crystal were last relaxed with four k-points in place of one, which by itself changed their energies by up to 0.01 eV. The results include those changes, while the structures are the first cell's. Any other charge takes the change of the nearest one that was repeated. Counting from the valence-band top, the first cell alone gave (+1/−1) at 0.24 eV.", "The level (+1/−1) takes more than one electron at once (negative U), and there the charge 0 lies 0.15 eV higher by a hydrogen-like estimate.", "At a charge of −1, it has 3 Cd at 2.33 to 2.36 Å. At a charge of +1, it has 3 Cd at 2.23 to 2.70 Å and 1 Se at 2.50 Å, and one Se atom has moved 1.6 Å away from it, and two Se have formed a bond of 2.46 Å.", "From its element at 0 K, whatever else that would form, it costs 3.08 eV less.", "F₂ is taken as no richer than at 1000 K and 1 bar, and all else is at 0 K.", "The chemical potentials rest on energies at 0 K in r²SCAN+rVV10, by our DFT code, of the elements, the host and any competing phases, each relaxed within its symmetry and searched for lower magnetic states in small cells. Those phases were picked from lists of known and predicted crystals by earlier calculations and learned potentials' estimates, so one may have been missed. Unmeasured cells that seem to be only the host with a little of the guest weren't counted."], "on HSE06": ["Our DFT code then relaxed the perfect cell and three of the defect's structures in HSE06, on the same lattice but without dispersion forces. The perfect cell's atoms hardly moved. The valence-band top and the gap of 1.58 eV are HSE06's by our DFT code for the crystal's own cell, whose atoms were relaxed likewise, but on a k-mesh and with its symmetry kept. That hardly changed the gap.", "At each structure's end our DFT code searched for a lower electronic state, with the net spin free. The atoms were held in that search, so it can miss a state that is lower only once they have moved. For the states that count it found none more than 0.03 eV lower.", "With r²SCAN+rVV10, VASP also relaxed the states that are stable or nearly so in a larger supercell, of 96 atoms whose images lie 14.1 Å apart, and corrected them likewise. That changed their energies by +0.01 eV at +1, −0.01 eV at 0 and +0.01 eV at −1. In that cell they and the perfect crystal were last relaxed with four k-points in place of one, which by itself changed their energies by up to 0.01 eV. HSE06 wasn't run in that cell, and its energies at those charges are given the same changes. Any other charge takes the change of the nearest one that was repeated.", "As the Fermi level rises through the gap, the defect's charge goes from +1 to −1. (+1/−1) lies 0.38 eV above the valence-band top and 1.20 eV below the conduction-band bottom. It takes more than one electron at once (negative U), and there the charge 0 lies 0.28 eV higher by a hydrogen-like estimate.", "Counting from the valence-band top, the study from r²SCAN+rVV10's energies, in the same gap, has (+1/−1) at 0.24 eV.", "At a charge of −1, it has 3 Cd at 2.33 to 2.36 Å. At a charge of +1, it has 3 Cd at 2.22 to 2.70 Å and 1 Se at 2.51 Å, and one Se atom has moved 1.6 Å away from it, and two Se have formed a bond of 2.43 Å.", "The defect's own relaxation in HSE06 gained 0.02 eV at +1, 0.01 eV at 0 and 0.00 eV at −1."], "on DD-RSH-CAM": ["Our DFT code then relaxed the perfect cell and three of the defect's structures in DD-RSH-CAM, on the same lattice but without dispersion forces. The perfect cell's atoms hardly moved. The valence-band top and the gap of 2.10 eV are DD-RSH-CAM's by our DFT code for the crystal's own cell, whose atoms were relaxed likewise, but on a k-mesh and with its symmetry kept. That hardly changed the gap. DD-RSH-CAM's share of exact exchange falls from 100% at short range to 16% at long range, which is the inverse of the crystal's electronic permittivity, and is half way between at 0.4 Å.", "At each structure's end our DFT code searched for a lower electronic state, with the net spin free. The atoms were held in that search, so it can miss a state that is lower only once they have moved. For the states that count it found none more than 0.03 eV lower.", "With r²SCAN+rVV10, VASP also relaxed the states that are stable or nearly so in a larger supercell, of 96 atoms whose images lie 14.1 Å apart, and corrected them likewise. That changed their energies by +0.01 eV at +1, −0.01 eV at 0 and +0.01 eV at −1. In that cell they and the perfect crystal were last relaxed with four k-points in place of one, which by itself changed their energies by up to 0.01 eV. DD-RSH-CAM wasn't run in that cell, and its energies at those charges are given the same changes. Any other charge takes the change of the nearest one that was repeated.", "As the Fermi level rises through the gap, the defect's charge goes from +1 to −1. (+1/−1) lies 0.61 eV above the valence-band top and 1.49 eV below the conduction-band bottom. It takes more than one electron at once (negative U), and there the charge 0 lies 0.51 eV higher by a hydrogen-like estimate.", "Counting from the valence-band top, the study from r²SCAN+rVV10's energies, in HSE06's gap of 1.6 eV, has (+1/−1) at 0.24 eV. That puts (+1/−1) 1.34 eV below HSE06's conduction-band bottom.", "At a charge of −1, it has 3 Cd at 2.32 to 2.35 Å. At a charge of +1, it has 3 Cd at 2.21 to 2.69 Å and 1 Se at 2.50 Å, and one Se atom has moved 1.6 Å away from it, and two Se have formed a bond of 2.40 Å.", "The defect's own relaxation in DD-RSH-CAM gained 0.03 eV at +1, 0.02 eV at 0 and 0.02 eV at −1."]}, "run_times": ["HSE06 single point, with a search for lower states, in our DFT code (48 atoms): 543 s on 8 vCPUs (Intel Xeon).", "HSE06 relaxation, with a search for lower states, in our DFT code, 4 runs (48 to 49 atoms): 439 to 913 s each on 8 vCPUs (AMD EPYC, Intel Xeon).", "HSE06 band edges of the host in our DFT code (4 atoms): 84 s on 16 vCPUs (Intel Xeon).", "HSE06 relaxation of the host's own cell in our DFT code (4 atoms): 55 s on 8 vCPUs (Intel Xeon).", "DD-RSH-CAM single point, with a search for lower states, in our DFT code (48 atoms): 943 s on 8 vCPUs (Intel Xeon).", "DD-RSH-CAM relaxation, with a search for lower states, in our DFT code, 4 runs (48 to 49 atoms): 626 to 2,007 s each on 8 vCPUs (AMD EPYC, Intel Xeon).", "DD-RSH-CAM band edges of the host in our DFT code (4 atoms): 29 s on 16 vCPUs (Intel Xeon).", "DD-RSH-CAM relaxation of the host's own cell in our DFT code (4 atoms): 51 s on 8 vCPUs (Intel Xeon).", "HSE06 single point of a reference in our DFT code (2 atoms): 5 s on 8 vCPUs (AMD EPYC).", "r²SCAN+rVV10 single point, with a search for lower states, in our DFT code, 3 runs (48 to 49 atoms): 78 to 210 s each on 8 vCPUs (AMD EPYC, Intel Xeon).", "r²SCAN+rVV10 single point of a reference in our DFT code (2 atoms): 4 s on 8 vCPUs (AMD EPYC)."]}